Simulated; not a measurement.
{"formula": "Ti6Co7Ga16", "space_group": "I4/mmm", "property": "electron–phonon coupling and superconductivity", "method": {"name": "An attempt at harmonic phonons and their coupling to the electrons by linear response in r²SCAN, without spin–orbit coupling, and then at the isotropic Eliashberg equations, with an assumed μ* of 0.13, the conventional value (arXiv:cond-mat/9604124), which we take at the phonons' root mean square energy", "program": "dft", "known_error": "In our tests on 39 superconductors it gave 0.3 to 5.5 times the measured transition temperature, and typically 1.3 times, on 20 its λ was typically 1.5 times the value inferred from experiment, and a few metals that hardly superconduct, or don't, got transitions of up to 12 K."}, "notes": ["The DFT code relaxed the crystal again in r²SCAN, where its volume is 0.4% smaller and its atoms move by up to 0.16 Å. Linear response gave its harmonic phonons and their coupling to the electrons, on a mesh that stands for a supercell 12 Å wide. The electrons' smearing of 0.4 eV, with which the phonons were calculated, can hide a weak charge-density wave. For the sums over the Fermi surface, the phonons and their coupling were interpolated onto a much denser mesh.", "Spin fluctuations are left out, and if they are strong here they would lower the transition, or remove it.", "The remaining notes are on the crystal's structure and ground state.", "r²SCAN puts the magnetic metals Cr, Fe and Co too low in energy beside many of their compounds, so one that has been made can seem unstable, most of all where that element is among its competing phases."], "caution": "The crystal's structure or ground state is in some doubt; see the notes after the results.", "values": {"electron_phonon_coupling_lambda": null, "superconducting_temperature_K": null}, "structure": {"cell": {"a": 8.311, "c": 11.599}, "sites": [["Ti", "4e", 0, 0, 0.3121], ["Ti", "8h", 0.2968, 0.2968, 0], ["Co", "2a", 0, 0, 0], ["Co", "4c", 0, 0.5, 0], ["Co", "8f", 0.25, 0.25, 0.25], ["Ga", "16n", 0, 0.2431, 0.1216], ["Ga", "16n", 0, 0.3089, 0.3465]], "relaxed_in": "r²SCAN", "starting_structure": "a calculated one from the Materials Project"}, "ground_state": {"method": "r²SCAN", "program": "dft", "energy_above_hull_meV_per_atom": 67, "magnetic_order": "ferrimagnetic"}, "notes_on_the_results": {"notes": ["No value is given. The ground state has moments, which a run in PBEsol didn't keep, and this calculation is of the crystal without them.", "Its Fermi surface has features that are too fine for the mesh. No larger mesh was tried, by our limits on a calculation's memory and time. The run's numbers follow all the same. They may be far off.", "Coupling: λ = 0.57, with 0.61 states per eV per atom at r²SCAN's Fermi level. The phonons that couple have a logarithmic mean of 13.0 meV and a root mean square of 17.1 meV, so λ⟨ω²⟩ = 167 meV². That product goes inversely as the mass of the atoms that move, so it weighs light atoms most, and compares the strength of scattering only between crystals of like masses. The highest phonon is 39.1 meV.", "Phonons under 12.2 meV give half of λ. By wavevector, the 45% of the zone that couples most strongly gives half. The three lowest of the 87 branches give 21%. By the atoms that move, Ti gives 0.16, Co gives 0.13 and Ga gives 0.28.", "Transition: the isotropic Eliashberg equations give 1.7 K with an assumed repulsion of μ* = 0.13 at the phonons' root mean square energy, 2.6 K with 0.10 and 1.0 K with 0.16. McMillan's formula gives 2.0 K, and Allen and Dynes's 2.0 K.", "The anisotropic equations, which let the gap vary over the Fermi surface as it can in a clean crystal, and follow the density of states away from the Fermi level, give 2.1 K. At a quarter of that temperature, the middle 90% of the states at the Fermi level have gaps of 0.27 to 0.40 meV, a spread of 42% of their mean.", "The coupling makes the electrons 1 + λ = 1.57 times as heavy, and with that their heat capacity over the temperature is γ = 65.28 mJ/(mol K²) per formula unit. The bands alone give a plasma energy of E = 2.0 eV and a Fermi speed of v = 0.19 × 10⁶ m/s, in the mean over directions. Without defects, the London penetration depth is then ħc√(1 + λ)/E = 124 nm. Mitrović's fit gives a superconducting gap of Δ = 0.263 meV for the isotropic transition, and so a coherence length of ħv/(πΔ(1 + λ)) = 94.1 nm.", "With an eighth of the points on the mesh for the Fermi surface, λ comes out within 1%, and the transition within 0.1 K. The density of states on the mesh for the Fermi surface is 14% above the converged one, so λ is probably about as much too high. The figure that is given for the states at the Fermi level is the converged one, and not the mesh's. The phonons' own mesh wasn't refined. At q = (0.5, 0, 0.5) in the reciprocal axes of the cell that is given, where a distortion would double the primitive cell, the phonons are merely interpolated, so an instability there could be missed.", "The remaining notes are on the crystal's structure and ground state.", "The crystal's relaxation began in space group Fm-3m with 29 atoms in the primitive cell, and didn't keep that symmetry.", "DFT often gives a metal weak moments that the real one lacks, so this one's may not be real."]}, "run_times": {"this_property": ["r²SCAN single point (29 atoms, 3×3×3 k-mesh): 16 s on 4 vCPUs (AMD EPYC).", "r²SCAN single point (29 atoms, 6×6×6 k-mesh): 16 s on 16 vCPUs (AMD EPYC).", "r²SCAN relaxation (29 atoms, 5×5×5 k-mesh, 6 steps): 25 s on 16 vCPUs (AMD EPYC).", "r²SCAN DFPT electron–phonon coupling with its ground state, Boltzmann resistivity and Eliashberg equations (29 atoms, 108 k-points, 4-point q-mesh, 2,048-point fine k- and q-mesh): 4.2 h on 60 vCPUs (Intel Xeon).", "Together these used 250 vCPU-hours."]}}